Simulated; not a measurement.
{"formula": "Sc6AgZn5", "space_group": "Cmmm", "property": "optical response and colour of a metal", "method": {"name": "r²SCAN", "program": "dft", "known_error": "In our tests on 21 metals, its reflectance near 633 nm missed the measured one by 4 percentage points in the median, but by 19 to 28 in copper, TiN and AuAl₂, and in an earlier test by 38 in VN."}, "notes": ["The spectrum is that of independent particles, without local fields or spin–orbit coupling. The free electrons' damping isn't calculated, but taken as 0.1 eV. The transitions between bands are smeared by 0.1 eV, and their lifetimes, which would smooth peaks and dips, are left out.", "A reflectance is a flat surface's at normal incidence, and the colour is that of its mirror reflection in daylight. They and ε are means over polarisations. The film is free-standing and has that mean ε, and the sunlight is AM1.5G. The sphere is far smaller than the wavelength, and a value for a range is a mean over photon energy.", "The lowest plasmon is taken as the first energy at which ε₁ rises through zero with an ε₂ under 2, or under 5 if that zero is sharp. The strongest peak of energy loss can lie far higher. Over 8 eV ε₁ often grazes zero, so the plasmon can be many eV wide, and another zero could have counted. Its energy hasn't been tested against measurement."], "structure": {"cell": {"a": 4.737, "b": 14.203, "c": 6.683}, "sites": [["Sc", "4k", 0, 0, 0.2542], ["Sc", "8n", 0, 0.3317, 0.2522], ["Ag", "2b", 0.5, 0, 0], ["Zn", "2c", 0.5, 0, 0.5], ["Zn", "4i", 0, 0.1672, 0], ["Zn", "4j", 0, 0.1668, 0.5]], "relaxed_in": "r²SCAN", "starting_structure": "a calculated one from the Alexandria database"}, "values": {"unscreened_plasma_energy_of_free_electrons_eV": 3.97, "least_unscreened_plasma_energy_over_polarisations_eV": 3.73, "polarisation_of_plasmon_and_onset": "along a", "lowest_plasmon_eV": 12.88, "interband_onset_eV": null, "reflectance_percent": {"450 nm": 46, "550 nm": 47, "633 nm": 48, "650 nm": 48}, "permittivity_at_633_nm": {"ε1": 0.88, "ε2": 15}, "interband_ε2": {"0.5 eV": 28, "0.75 eV": 8.5, "1 eV": 7.4, "1.25 eV": 16, "1.5 eV": 18, "2 eV": 14, "3 eV": 10, "5 eV": 7.2}, "colour_CIELAB": {"L*": 74, "a*": 1, "b*": 1, "C*": 1}, "sunlight_absorbed_by_an_opaque_piece_percent": 48, "daylight_through_a_10_nm_film_percent": 32, "width_of_hyperbolic_range_eV": 0.0, "absorption_of_a_small_sphere_in_water_um2_per_um3": {"400 to 700 nm": 19, "700 to 1350 nm": 8.5}, "mean_interband_ε2_from_800_to_2500_nm": 13}, "ground_state": {"method": "r²SCAN", "program": "dft", "energy_above_hull_meV_per_atom": 3, "magnetic_order": "none"}, "notes_on_the_results": {"notes": ["The free electrons' plasma energy is 3.97 eV (4.3 along a, 3.9 along b and 3.7 along c). The plasmon is given for light polarised along a, where the crystal conducts best. That polarisation's ε₁ first rises through zero at 1.07 eV, but with an ε₂ of 9.8 that is too damped to count as a plasmon. The lowest zero that is sharp, or has little loss, is the plasmon at 12.88 eV.", "Up to 8 eV, the mean ε₂ of the transitions between bands has local peaks of 19 at 1.4 eV, 11 at 6.0 eV and 4.3 at 7.5 eV. For light polarised along a, the ε₂ of the transitions between bands is already over 1 at 0.3 eV, the lowest energy that is looked at, so no onset is given. A clear window, in which it stays under 1 just above the plasmon, is looked for only where the plasmon lies under 5 eV.", "Between 0.5 and 5 eV, a small sphere of it in water absorbs with its most prominent peak at 1.02 eV, where its cross-section for each volume is 12 μm² per μm³ and ε is −4.2 + 9.0i for the polarisation that absorbs most. By 5 eV that cross-section has risen further, to 57. The sphere's plasmon needs ε₁ near −3.5 and a small ε₂.", "From 4.28 eV to 4.52 eV, ε₁ is negative for one polarisation and positive for another, and that is the widest of several such stretches. But to count as hyperbolic it has to be larger in size than ε₂ in both, and no such range is 0.05 eV wide. Within that stretch it comes nearest at 4.36 eV, where ε is 0.67 + 8.2i along a, 0.73 + 8.0i along b and −0.19 + 8.1i along c."]}, "run_times": {"this_property": ["r²SCAN single point with independent-particle optics (12 atoms, 270 k-points, 135-point k-mesh for the optics, 171 bands, k·p interpolation between the k-points): 95 s on 4 vCPUs (AMD EPYC)."]}}